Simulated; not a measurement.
{"material": "amorphous Al₆₁Y₃₉ oxide", "family": "amorphous high-κ oxides", "design": {"base": "Al", "second": "Y", "second_percent": 39, "third": null, "third_percent": 0, "fourth": null, "fourth_percent": 0, "nitrogen": 0}, "nominal_atomic_percent": {"Al": 24.4, "O": 60.0, "Y": 15.6}, "method": "One cell of this glass, which learned potentials quenched from the melt and DFT then relaxed. One cell's values scatter about the glass's. Springs kept the hot anions from pairing. So fast a quench leaves more disorder than a real glass has, and the composition may really crystallise or unmix. VASP then calculated the cells in r²SCAN+rVV10 at one k-point, without spin. A cell counts as relaxed if no force is over 0.15 eV/Å. A learned potential proposes how the ions follow a strain or a field, and directions in which it slides are pinned. That can leave one cell's modulus a fifth too high. The moduli are Voigt's averages, an upper bound. Neighbours are counted within 1.32 times the cation's usual distance to its three nearest anions, and their means are over the cations. The mean bond length averages each kind of bond's median. The formation energy is from the elements' crystals and molecules, whose runs had their own cutoff and k-meshes, with no correction. The electrons' responses are plain r²SCAN's. The spectrum is of independent electrons on a finer mesh, with the empty bands raised by HSE06's shift. Tauc's line is fitted where α is 30,000 to 200,000 per cm, and no gap is given where it ends well below the cells' lowest transitions. The index is at 633 nm, from ε∞ in a finite field, with that spectrum's dispersion.", "check_against_measurements": {"summary": "Against measurements on dense films and bulk glasses of oxides and oxynitrides, this method's mean error, and its root-mean-square error in a change, were: density 1% low and 5% (45 cases); Young's modulus 18% low and 21% (29 cases); index 1% high and 3% (34 cases); dielectric constant κ 3% low and 37% (76 cases); Tauc gap 13% low and 23% (31 cases, and 1 with no value). Over amorphous materials of all sorts, they were 1% high and 2% for 50 bond lengths, and 1% high and 13% for 53 coordination numbers. No formation energy or thermal conductivity was compared.", "properties": {"density": {"bar": "met", "least_change_taken_as_resolved": "12%"}, "Young's modulus": {"bar": "missed, with an error in a change of 21% (23% among films), against a bar of 11% and 64% for predicting no change", "least_change_taken_as_resolved": "26%"}, "refractive index": {"bar": "missed, with an error in a change of 4.1% among films, against a bar of 3.5% and 19% for predicting no change", "least_change_taken_as_resolved": "7%"}, "dielectric constant κ": {"bar": "missed, with an error in a change of 37% (45% among films), against a bar of 15% and 90% for predicting no change", "least_change_taken_as_resolved": "57%"}, "Tauc gap": {"bar": "missed, with an error in a change of 23%, against a bar of 9% and 39% for predicting no change", "least_change_taken_as_resolved": "26%"}, "mean bond length": {"bar": "missed, with an error in a change of 2.7% among films, against a bar of 2% and 22% for predicting no change", "least_change_taken_as_resolved": "4%"}, "mean coordination number": {"bar": "missed, with an error in a change of 13% (15% among films), against a bar of 10% and 69% for predicting no change", "least_change_taken_as_resolved": "17%"}}}, "atoms_in_the_cell": {"Al": 24, "O": 60, "Y": 16}, "density_g_per_cm3": 3.973, "youngs_modulus_gpa": 123.275, "mean_coordination": 5.15, "mean_bond_length_angstrom": 2.05, "formation_energy_ev_per_atom": -3.474, "bulk_modulus_gpa": 96.365, "shear_modulus_gpa": 47.9, "failures": [], "structure_from_the_learned_potential": {"cubic_cell_side_angstrom": 10.817, "positions_angstrom": {"Al": [[6.391, 3.545, 5.109], [4.001, 3.585, 3.325], [8.364, 0.406, 1.964], [10.147, 5.909, 2.928], [2.006, 5.683, 1.235], [3.297, 0.336, 8.88], [2.275, 5.65, 3.975], [9.576, 6.635, 10.668], [0.273, 4.634, 9.35], [2.627, 4.545, 6.372], [9.496, 3.951, 5.164], [5.014, 0.599, 6.291], [6.916, 0.247, 9.973], [6.838, 6.571, 9.202], [2.592, 1.563, 5.024], [7.565, 8.63, 0.794], [7.165, 8.776, 3.689], [9.804, 8.931, 3.506], [1.03, 2.751, 7.249], [7.572, 5.502, 7.046], [0.268, 8.439, 9.227], [5.154, 8.806, 9.951], [6.357, 2.992, 2.079], [2.453, 8.67, 7.28]], "O": [[5.976, 7.543, 3.846], [6.319, 5.032, 5.973], [3.596, 4.635, 4.774], [5.624, 1.061, 10.81], [10.783, 7.848, 0.066], [1.355, 4.33, 7.967], [10.09, 7.203, 4.113], [9.566, 5.645, 1.268], [7.909, 7.284, 10.464], [7.07, 3.685, 0.656], [7.586, 1.543, 9.048], [5.786, 8.653, 0.833], [9.986, 8.702, 7.826], [3.879, 8.429, 6.374], [9.744, 1.179, 1.136], [7.147, 4.861, 8.676], [1.705, 7.601, 8.478], [3.322, 4.87, 2.195], [5.847, 3.988, 3.477], [1.07, 5.87, 2.678], [6.313, 10.285, 5.998], [6.692, 10.374, 2.992], [7.232, 7.154, 7.54], [4.194, 4.128, 10.171], [4.665, 0.945, 7.965], [1.528, 4.931, 10.569], [2.54, 2.707, 6.379], [1.182, 8.616, 5.962], [2.244, 10.359, 7.675], [5.686, 2.019, 5.453], [8.427, 9.022, 4.927], [3.759, 0.264, 5.067], [9.645, 4.312, 3.488], [3.725, 9.785, 10.039], [2.872, 7.085, 0.638], [10.079, 6.035, 9.092], [2.295, 0.514, 1.371], [10.589, 2.972, 6.063], [5.188, 7.09, 9.51], [9.129, 5.269, 6.316], [1.337, 5.481, 5.488], [0.777, 2.839, 1.272], [8.052, 2.964, 5.473], [0.181, 1.469, 8.051], [0.715, 10.004, 9.906], [8.889, 0.415, 6.661], [7.676, 1.956, 2.604], [3.234, 7.107, 3.988], [1.166, 0.526, 4.889], [2.57, 2.493, 3.558], [3.594, 9.169, 2.387], [2.466, 1.692, 9.655], [10.007, 3.29, 9.71], [7.915, 10.32, 0.448], [0.683, 9.324, 2.869], [3.729, 5.552, 7.248], [9.396, 10.782, 3.375], [6.528, 9.568, 9.114], [4.677, 2.373, 2.051], [8.378, 8.384, 2.345]], "Y": [[0.18, 10.528, 6.71], [0.66, 1.073, 2.736], [4.726, 0.078, 1.743], [8.958, 2.356, 7.677], [2.592, 9.267, 4.374], [2.87, 2.812, 0.642], [5.97, 3.082, 9.672], [9.316, 3.395, 1.208], [4.81, 6.67, 5.616], [4.537, 7.241, 2.175], [10.679, 6.898, 6.349], [0.379, 1.264, 10.255], [7.774, 9.296, 7.195], [7.673, 0.734, 4.785], [1.8, 9.142, 0.881], [3.262, 5.89, 9.301]]}}, "structure_relaxed_by_dft": {"cubic_cell_side_angstrom": 10.819, "positions_angstrom": {"Al": [[6.392, 3.553, 5.106], [4.011, 3.585, 3.334], [8.364, 0.4, 1.968], [10.148, 5.908, 2.931], [2.004, 5.683, 1.234], [3.297, 0.33, 8.874], [2.28, 5.638, 3.963], [9.576, 6.637, 10.668], [0.272, 4.637, 9.353], [2.63, 4.541, 6.372], [9.503, 3.946, 5.167], [5.013, 0.599, 6.28], [6.903, 0.247, 9.978], [6.84, 6.583, 9.195], [2.592, 1.562, 5.021], [7.565, 8.632, 0.796], [7.176, 8.775, 3.703], [9.812, 8.924, 3.508], [1.029, 2.741, 7.251], [7.578, 5.509, 7.043], [0.263, 8.451, 9.229], [5.145, 8.8, 9.953], [6.362, 3.0, 2.084], [2.451, 8.677, 7.282]], "O": [[5.976, 7.551, 3.849], [6.32, 5.036, 5.976], [3.603, 4.63, 4.779], [5.609, 1.061, 10.817], [10.775, 7.857, 0.063], [1.347, 4.324, 7.966], [10.091, 7.199, 4.12], [9.565, 5.65, 1.27], [7.91, 7.29, 10.463], [7.073, 3.695, 0.661], [7.59, 1.544, 9.066], [5.784, 8.657, 0.83], [9.982, 8.71, 7.826], [3.883, 8.432, 6.384], [9.748, 1.18, 1.144], [7.143, 4.871, 8.674], [1.695, 7.606, 8.475], [3.311, 4.871, 2.211], [5.855, 4.0, 3.475], [1.066, 5.87, 2.676], [6.319, 10.296, 5.98], [6.712, 10.374, 2.989], [7.236, 7.163, 7.535], [4.195, 4.129, 10.189], [4.665, 0.935, 7.955], [1.526, 4.937, 10.567], [2.537, 2.704, 6.377], [1.181, 8.616, 5.96], [2.235, 10.367, 7.666], [5.67, 2.031, 5.446], [8.444, 9.03, 4.934], [3.76, 0.261, 5.055], [9.657, 4.303, 3.488], [3.708, 9.769, 10.02], [2.879, 7.084, 0.642], [10.078, 6.035, 9.091], [2.304, 0.519, 1.375], [10.589, 2.961, 6.065], [5.188, 7.088, 9.51], [9.138, 5.264, 6.318], [1.343, 5.478, 5.483], [0.78, 2.844, 1.279], [8.05, 2.967, 5.47], [0.172, 1.462, 8.054], [0.718, 10.012, 9.909], [8.881, 0.422, 6.668], [7.673, 1.954, 2.599], [3.235, 7.104, 3.989], [1.166, 0.532, 4.885], [2.584, 2.492, 3.557], [3.6, 9.173, 2.388], [2.469, 1.685, 9.655], [10.013, 3.291, 9.719], [7.912, 10.325, 0.448], [0.687, 9.32, 2.869], [3.726, 5.554, 7.251], [9.408, 10.781, 3.375], [6.518, 9.569, 9.119], [4.685, 2.378, 2.059], [8.384, 8.391, 2.345]], "Y": [[0.168, 10.529, 6.695], [0.658, 1.072, 2.735], [4.739, 0.085, 1.775], [8.959, 2.358, 7.689], [2.587, 9.262, 4.363], [2.876, 2.797, 0.651], [5.975, 3.098, 9.681], [9.327, 3.394, 1.208], [4.809, 6.674, 5.618], [4.544, 7.242, 2.18], [10.691, 6.893, 6.371], [0.38, 1.264, 10.259], [7.77, 9.308, 7.198], [7.689, 0.739, 4.786], [1.814, 9.148, 0.877], [3.257, 5.885, 9.304]]}}, "run_times": ["melt and quench on the learned potential PET-MAD-S 1.6 (with VASP's single points, to correct its pressure), 6 runs (100 atoms): 3,763 to 6,530 s each on 4 vCPUs (AMD EPYC, Intel Xeon).", "r²SCAN+rVV10 relaxation in VASP, 6 runs (100 atoms): 234 to 1,142 s each on 16 vCPUs (AMD EPYC, Intel Xeon).", "r²SCAN response to a field in VASP, 4 runs (100 atoms): 1,456 to 3,495 s each on 16 vCPUs (AMD EPYC).", "r²SCAN+rVV10 force constants in VASP, 4 runs (100 atoms): 357 to 605 s each on 16 vCPUs (AMD EPYC, Intel Xeon).", "r²SCAN+rVV10 elastic constants in VASP, 6 runs (100 atoms): 627 to 1,098 s each on 16 vCPUs (AMD EPYC, Intel Xeon).", "HSE06 levels in VASP, 4 runs (100 atoms): 202 to 287 s each on 16 vCPUs (AMD EPYC).", "r²SCAN optical spectrum in VASP, 4 runs (100 atoms): 446 to 1,291 s each on 16 vCPUs (AMD EPYC)."]}